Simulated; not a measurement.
{"series": "The I2 stacking fault on (0 0 0 1) in hcp Ru(1−x)Ti(x)", "what_changes": "the composition", "about": "These values are gathered from the members' own records, and the series may have further members that aren't given here. A pair of members is compared in the methods that have both. The methods disagree on it if two put it in opposite orders, each by more than any stated margin, and it's otherwise too close to tell if one is within that margin. Signs are counted likewise. A percentage is null where the mean size is within the margin. Agreement between methods doesn't show that they're right.", "quantities": [{"quantity": "the fault's energy, in mJ/m²", "methods_and_checks": ["r²SCAN relaxed a member in the DFT code, with plane waves and PAW, and any other functional is a single point on that structure, scaled to its own volume but for HSE06 and TASK. The changes from the pure host missed their check against six measured alloys, of Cu, Ag, Ni and Ge. All fell, as measured, but five fell too far, and the median error was 91% (19 mJ/m²). In Cu that can take the energy below zero, where the measured ones stay positive. The one semiconductor was GeSi, whose measured change is within its own error. Real alloys needn't be random."], "members": [{"member": "x = 0", "r2SCAN": 663.0, "PBEsol": 651.0, "RPBE": 582.0}, {"member": "x = 0.083", "note": "Its 3 quasirandom cells span 11.3 mJ/m².", "r2SCAN": 508.0, "PBEsol": 506.0, "RPBE": 447.0}], "agreement": {"margin": 3.0, "all methods": {"on_each_member's_sign": {"agree": 2, "disagree": 0}, "on_each_pair's_order": {"agree": 1, "disagree": 0}}, "PBEsol against r2SCAN": {"on_each_member's_sign": {"agree": 2, "disagree": 0}, "on_each_pair's_order": {"agree": 1, "disagree": 0}, "mean_difference": -7.0, "mean_absolute_difference_as_percent_of_the_mean_size": 1.2, "mean_absolute_difference_in_changes_between_members_as_percent_of_their_mean_size": 6.5}, "RPBE against r2SCAN": {"on_each_member's_sign": {"agree": 2, "disagree": 0}, "on_each_pair's_order": {"agree": 1, "disagree": 0}, "mean_difference": -71.0, "mean_absolute_difference_as_percent_of_the_mean_size": 12.1, "mean_absolute_difference_in_changes_between_members_as_percent_of_their_mean_size": 12.9}}}]}